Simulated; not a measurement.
{"formula": "Ba2N2Se", "space_group": "C2/c", "property": "band gap", "method": {"name": "HSE06, without phonons or spin–orbit coupling", "program": "dft", "known_error": "We have no test on such magnets, and in our tests on 44 magnetic insulators of 3d metals HSE06 missed the measured gap by 0.7 eV on average."}, "notes": ["Whether the gap is direct is judged in the zone of the magnetic cell, which is twice as large as the crystal's primitive cell and folds its bands.", "The remaining notes are on the crystal's structure and ground state.", "r²SCAN+rVV10 can choose the wrong magnetic order, or give one to a crystal that really has none."], "caution": "The crystal's structure or ground state is in some doubt; see the notes after the results.", "values": {"band_gap_eV": 1.33, "gap_type": "indirect", "least_direct_gap_eV": 1.48, "sizes_of_the_largest_moments_within_atomic_spheres_μB": {"N": 0.26}}, "structure": {"cell": {"a": 15.102, "b": 4.491, "c": 7.69, "beta": 102.4}, "sites": [["Ba", "8f", 0.1334, 0.2144, 0.138], ["N", "8f", 0.2287, 0.3523, 0.5253], ["Se", "4e", 0, 0.7186, 0.25]], "relaxed_in": "r²SCAN+rVV10", "starting_structure": "a calculated one from the Alexandria database"}, "ground_state": {"method": "r²SCAN+rVV10", "program": "dft", "energy_above_hull_meV_per_atom": 45, "band_gap_eV": 0.58, "magnetic_order": "antiferromagnetic"}, "notes_on_the_results": {"notes": ["The remaining notes are on the crystal's structure and ground state.", "In its magnetic order, a distortion shifts atoms by up to 0.01 Å, which is averaged out in the structure that is given."]}, "run_times": {"this_property": ["HSE06 single point with band energies (20 atoms, 18 k-points, bands at 9 k-points, spin-polarised): 71 s on 32 vCPUs (AMD EPYC)."]}}